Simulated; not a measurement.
{"formula": "BaRh2As2", "space_group": "C2/c", "property": "electric field gradients and quadrupole couplings", "method": {"name": "r²SCAN", "program": "dft", "known_error": "In our tests on 74 crystals, 83 quadrupole couplings of various elements lay typically 10% from the measured ones, and within 25% four times in five, though small ones can be far off."}, "notes": ["The gradients are for atoms at rest. Vzz is the tensor's principal value of largest size. A coupling is the size of eQVzz/h, for the isotope's tabulated quadrupole moment Q (Stone, IAEA, INDC(NDS)-0833, 2021)."], "caution": "Some of these results are doubtful; see the notes after them.", "structure": {"cell": {"a": 11.104, "b": 6.982, "c": 7.773, "beta": 132.79}, "sites": [["Ba", "4e", 0, 0.1142, 0.25], ["Rh", "8f", 0.1119, 0.394, 0.7126], ["As", "8f", 0.1835, 0.3548, 0.0892]], "relaxed_in": "r²SCAN", "starting_structure": "a calculated one from the Alexandria database"}, "values": {"sites": {"Ba": {"Vzz_1e21_V_per_m2": -3.88, "asymmetry": 0.5, "isotope": "137Ba", "quadrupole_coupling_size_MHz": 22.1, "highest_NQR_line_MHz": 11.5}, "Rh": {"Vzz_1e21_V_per_m2": -2.77, "asymmetry": 0.38}, "As": {"Vzz_1e21_V_per_m2": -7.58, "asymmetry": 0.31, "Vzz_axis": "at 60° to its shortest bond (to Rh)", "isotope": "75As", "quadrupole_coupling_size_MHz": 57.0, "highest_NQR_line_MHz": 29.0}}}, "ground_state": {"method": "r²SCAN", "program": "dft", "energy_above_hull_meV_per_atom": 42, "magnetic_order": "none"}, "notes_on_the_results": {"notes": ["By Löwdin's projections, As's p orbital along the axis of Vzz holds 1.21 electrons, and the two across it 1.15 each on average. These counts move charge from anions to cations, so they compare only between sites with like neighbours, and to about 0.03 electron. In our tests an imbalance of under 0.2 electron followed the gradient poorly.", "At Ba and Rh, a coarser mesh of k-points may change the gradient by up to a quarter, or by 0.04 × 10²¹ V/m² where it is small.", "The remaining notes are on the crystal's structure and ground state.", "The crystal lies 42 meV per atom above another structure of this formula, one from the Materials Project in space group I4/mmm."]}, "run_times": {"this_property": ["r²SCAN single point with electric field gradients, 2 runs (10 atoms): 26 s (864 k-points) and 58 s (1,872 k-points) on 16 vCPUs (Intel Xeon).", "r²SCAN single point (10 atoms, 432 k-points): 26 s on 16 vCPUs (Intel Xeon).", "Together these used 29 vCPU-minutes."]}}